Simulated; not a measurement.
{"formula": "Ca2AlTaO6", "space_group": "P2_1/c", "property": "formation and cohesive energy", "units": {"formation energy": "eV per atom", "cohesive energy": "eV per atom"}, "notes": ["These energies are for 0 K, without zero-point motion, and without spin–orbit coupling unless their method names it.", "The starting structure is a calculated one from the Open Quantum Materials Database, with 20 atoms in the primitive cell.", "A method without structure_from relaxed the crystal itself. Its time sums all of its runs on this crystal, with any search of magnetic orders. A method with structure_from starts from that ground state, whose runs its time leaves out, and so does one with relaxed_again_from, which then relaxes the crystal by its own method. Runs on elements and free atoms, which many crystals share, are mostly left out too. Machines differ, so like runs' times can differ severalfold. K-points are counted before symmetry."], "calculated": {"the local density approximation": [{"method": "LDA", "program": "dft", "notes": ["Its PAW files were made for PBE, and in tests two programs' LDA formation energies typically differed by 0.01 eV per atom, and by 0.02 in oxides."], "values": {"formation energy": -3.469}, "vCPU_hours": 0.11, "longest_run": "LDA single point (20 atoms, 200 k-points): 25 s on 4 vCPUs (Intel Xeon)"}], "GGAs": [{"method": "BLYP", "program": "dft", "values": {"formation energy": -3.224}, "vCPU_hours": 0.12, "longest_run": "BLYP single point (20 atoms, 180 k-points): 25 s on 4 vCPUs (Intel Xeon)"}, {"method": "PBE", "program": "dft", "values": {"formation energy": -3.059}, "vCPU_hours": 0.11, "longest_run": "PBE single point (20 atoms, 200 k-points): 26 s on 4 vCPUs (Intel Xeon)"}, {"method": "PBEsol", "program": "dft", "values": {"formation energy": -3.164}, "vCPU_hours": 0.11, "longest_run": "PBEsol single point (20 atoms, 200 k-points): 24 s on 4 vCPUs (Intel Xeon)"}, {"method": "revPBE", "program": "dft", "values": {"formation energy": -2.887}, "vCPU_hours": 0.12, "longest_run": "revPBE single point (20 atoms, 200 k-points): 28 s on 4 vCPUs (Intel Xeon)"}, {"method": "RPBE", "program": "dft", "values": {"formation energy": -2.867}, "vCPU_hours": 0.13, "longest_run": "RPBE single point (20 atoms, 168 k-points): 26 s on 4 vCPUs (Intel Xeon)"}], "GGAs with dispersion forces": [{"method": "PBE+D3", "program": "dft", "values": {"formation energy": -3.16}, "vCPU_hours": 0.13, "longest_run": "PBE+D3 single point (20 atoms, 200 k-points): 25 s on 4 vCPUs (Intel Xeon)"}, {"method": "revPBE+D3", "program": "dft", "values": {"formation energy": -3.087}, "vCPU_hours": 0.12, "longest_run": "revPBE+D3 single point (20 atoms, 200 k-points): 26 s on 4 vCPUs (Intel Xeon)"}], "meta-GGAs": [{"method": "r²SCAN", "program": "dft", "values": {"formation energy": -3.365, "cohesive energy": 6.64}, "vCPU_hours": 0.12, "longest_run": "r²SCAN single point (20 atoms, 200 k-points): 43 s on 4 vCPUs (Intel Xeon Platinum 8488C)"}, {"method": "r²SCAN+D3", "program": "dft", "values": {"formation energy": -3.416}, "vCPU_hours": 0.13, "longest_run": "r²SCAN+D3 single point (20 atoms, 36 k-points, spin-polarised): 19 s on 4 vCPUs (Intel Xeon)"}, {"method": "r²SCAN+D4", "program": "dft", "values": {"formation energy": -3.408}, "vCPU_hours": 0.15, "longest_run": "r²SCAN+D4 single point (20 atoms, 36 k-points, spin-polarised): 18 s on 4 vCPUs (Intel Xeon)"}, {"method": "r²SCAN+rVV10", "program": "dft", "values": {"formation energy": -3.427, "cohesive energy": 6.79}, "vCPU_hours": 0.16, "longest_run": "r²SCAN+rVV10 single point (20 atoms, 36 k-points, spin-polarised): 21 s on 4 vCPUs (Intel Xeon)"}, {"method": "r²SCAN+rVV10, corrected for spin–orbit coupling", "program": "dft", "structure_from": "r²SCAN+rVV10", "spin_orbit_shift_from": {"formation energy": "r²SCAN+rVV10+SOC"}, "values": {"formation energy": -3.426}, "vCPU_hours": 0.053, "longest_run": "r²SCAN+rVV10+SOC single point with band energies (20 atoms, 36 k-points, bands at 14 k-points): 12 s on 16 vCPUs (AMD EPYC)"}, {"method": "r²SCAN, corrected for spin–orbit coupling", "program": "dft", "structure_from": "r²SCAN", "spin_orbit_shift_from": {"formation energy": "r²SCAN+SOC"}, "values": {"formation energy": -3.363}, "vCPU_hours": 0.034, "longest_run": "r²SCAN+SOC single point with band energies (20 atoms, 36 k-points, bands at 14 k-points): 31 s on 4 vCPUs (AMD EPYC 9R45)"}], "hybrid functionals": [{"method": "B3LYP", "program": "dft", "values": {"formation energy": -3.373}, "vCPU_hours": 0.45, "longest_run": "r²SCAN single point (20 atoms, 200 k-points): 43 s on 4 vCPUs (Intel Xeon Platinum 8488C)"}, {"method": "HSE06", "program": "dft", "values": {"formation energy": -3.174}, "vCPU_hours": 0.44, "longest_run": "r²SCAN single point (20 atoms, 200 k-points): 43 s on 4 vCPUs (Intel Xeon Platinum 8488C)"}, {"method": "HSE06+D3", "program": "dft", "values": {"formation energy": -3.279}, "vCPU_hours": 0.37, "longest_run": "r²SCAN+rVV10 single point (20 atoms, 36 k-points, spin-polarised): 21 s on 4 vCPUs (Intel Xeon)"}, {"method": "HSEsol", "program": "dft", "values": {"formation energy": -3.278}, "vCPU_hours": 0.66, "longest_run": "HSEsol relaxation (20 atoms, 18 k-points, 5 steps): 74 s on 16 vCPUs (AMD EPYC)"}, {"method": "PBE0", "program": "dft", "values": {"formation energy": -3.197}, "vCPU_hours": 0.52, "longest_run": "PBE0 relaxation (20 atoms, 18 k-points, 4 steps): 61 s on 16 vCPUs (Intel Xeon)"}, {"method": "r²SCAN0", "program": "dft", "values": {"formation energy": -3.402}, "vCPU_hours": 0.37, "longest_run": "r²SCAN single point (20 atoms, 200 k-points): 43 s on 4 vCPUs (Intel Xeon Platinum 8488C)"}, {"method": "r²SCANh", "program": "dft", "values": {"formation energy": -3.38}, "vCPU_hours": 0.34, "longest_run": "r²SCAN single point (20 atoms, 200 k-points): 43 s on 4 vCPUs (Intel Xeon Platinum 8488C)"}, {"method": "HSE06, corrected for spin–orbit coupling", "program": "dft", "structure_from": "HSE06", "spin_orbit_shift_from": {"formation energy": "r²SCAN+SOC"}, "values": {"formation energy": -3.173}, "vCPU_hours": 0.44, "longest_run": "HSE06+SOC single point with band energies (20 atoms, 18 k-points, bands at 1 k-point): 90 s on 16 vCPUs (AMD EPYC)"}]}}